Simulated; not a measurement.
{"material": "amorphous In₇₆Sn₁₇Hf₇ oxide", "family": "amorphous oxide semiconductors", "design": {"base": "In", "second": "Sn", "second_percent": 17, "third": "Hf", "third_percent": 7, "fourth": null, "fourth_percent": 0}, "nominal_atomic_percent": {"Hf": 2.67, "In": 29.01, "O": 61.83, "Sn": 6.49}, "method": "One cell of this glass, which learned potentials quenched from the melt and DFT then relaxed. One cell's values scatter about the glass's. Springs kept the hot anions from pairing. So fast a quench leaves more disorder than a real glass has, and the composition may really crystallise or unmix. VASP then calculated the cells in r²SCAN+rVV10 at one k-point, without spin. A learned potential proposes how the ions follow a strain or a field, and directions in which it slides are pinned. That can leave one cell's modulus a fifth too high. The moduli are Voigt's averages, an upper bound. Neighbours are counted within 1.32 times the cation's usual distance to its three nearest anions, and their means are over the cations. The mean bond length averages each kind of bond's median. The formation energy is from the elements' crystals and molecules, with no correction. The electrons' responses are plain r²SCAN's. The spectrum is of independent electrons on a finer mesh, with the empty bands raised by HSE06's shift. Tauc's line is fitted where α is 30,000 to 200,000 per cm, and no gap is given where it ends well below the cells' lowest transitions. The index is at 633 nm, from ε∞ in a finite field, with that spectrum's dispersion.", "check_against_measurements": {"summary": "Against measurements on dense films and bulk glasses of oxides and oxynitrides, this method's mean error, and its root-mean-square error in a change, were: density 1% low and 5% (45 cases); Young's modulus 18% low and 21% (29 cases); index 1% high and 3% (34 cases); dielectric constant κ 3% low and 37% (76 cases); Tauc gap 13% low and 23% (31 cases, and 1 with no value). Over amorphous materials of all sorts, they were 1% high and 2% for 50 bond lengths, and 1% high and 13% for 53 coordination numbers. No formation energy or thermal conductivity was compared.", "properties": {"density": {"bar": "met", "least_change_taken_as_resolved": "12%"}, "Young's modulus": {"bar": "missed, with an error in a change of 21% (23% among films), against a bar of 11% and 64% for predicting no change", "least_change_taken_as_resolved": "26%"}, "refractive index": {"bar": "missed, with an error in a change of 4.1% among films, against a bar of 3.5% and 19% for predicting no change", "least_change_taken_as_resolved": "7%"}, "dielectric constant κ": {"bar": "missed, with an error in a change of 37% (45% among films), against a bar of 15% and 90% for predicting no change", "least_change_taken_as_resolved": "57%"}, "mean bond length": {"bar": "missed, with an error in a change of 2.7% among films, against a bar of 2% and 22% for predicting no change", "least_change_taken_as_resolved": "4%"}, "mean coordination number": {"bar": "missed, with an error in a change of 13% (15% among films), against a bar of 10% and 69% for predicting no change", "least_change_taken_as_resolved": "17%"}}}, "atoms_in_the_cell": {"Hf": 2, "In": 30, "O": 63, "Sn": 7}, "density_g_per_cm3": 6.954, "youngs_modulus_gpa": 110.065, "mean_coordination": 5.821, "mean_bond_length_angstrom": 2.149, "formation_energy_ev_per_atom": -1.888, "bulk_modulus_gpa": 110.518, "shear_modulus_gpa": 41.253, "failures": [], "structure_from_the_learned_potential": {"cubic_cell_side_angstrom": 11.053, "positions_angstrom": {"Hf": [[0.991, 2.636, 3.739], [1.925, 8.67, 7.278]], "In": [[5.43, 1.382, 4.023], [7.127, 4.429, 8.507], [6.284, 9.66, 10.163], [8.335, 0.398, 2.083], [8.136, 3.747, 1.247], [0.981, 4.182, 0.58], [4.791, 10.075, 7.029], [7.61, 9.965, 4.921], [3.392, 1.854, 1.0], [10.312, 8.907, 2.272], [2.441, 1.017, 6.575], [4.079, 4.371, 3.138], [10.622, 2.245, 8.218], [2.707, 10.148, 10.226], [5.036, 10.099, 1.842], [10.433, 0.102, 5.428], [7.31, 1.421, 7.084], [4.438, 3.171, 6.578], [1.809, 5.087, 5.755], [10.339, 5.62, 2.894], [2.232, 3.94, 8.811], [7.683, 7.838, 7.804], [4.531, 6.654, 8.124], [7.704, 5.865, 5.31], [9.974, 9.417, 9.484], [10.521, 5.765, 8.01], [2.738, 7.278, 2.28], [4.672, 7.613, 4.824], [10.269, 7.738, 5.749], [5.098, 4.397, 0.088]], "O": [[0.842, 5.521, 9.722], [8.377, 7.651, 1.698], [8.483, 4.738, 3.416], [8.674, 10.811, 6.592], [0.99, 9.133, 9.238], [3.118, 2.267, 8.049], [1.111, 0.595, 4.095], [0.147, 2.582, 1.81], [10.286, 7.436, 3.688], [3.195, 6.079, 4.172], [4.473, 10.934, 0.006], [7.653, 2.304, 2.69], [1.322, 6.127, 1.304], [0.586, 4.602, 4.087], [8.742, 5.631, 9.247], [6.789, 0.221, 8.767], [9.06, 2.0, 0.477], [4.577, 5.94, 1.71], [9.292, 10.303, 3.693], [9.904, 0.437, 9.609], [6.524, 10.768, 3.088], [2.759, 7.441, 8.921], [5.458, 5.436, 9.466], [2.636, 8.45, 0.454], [7.128, 5.563, 0.684], [1.32, 8.887, 2.849], [9.843, 5.069, 0.908], [7.709, 3.866, 6.036], [0.545, 4.012, 7.453], [3.949, 8.792, 3.2], [5.992, 2.859, 7.855], [7.23, 0.012, 0.348], [3.016, 3.73, 10.778], [9.818, 7.908, 7.998], [5.739, 8.662, 8.395], [8.059, 8.393, 9.919], [0.391, 9.366, 6.046], [8.143, 8.046, 5.707], [8.595, 2.541, 8.441], [5.719, 8.44, 0.82], [4.653, 0.984, 6.044], [0.466, 2.741, 10.065], [3.08, 10.308, 8.179], [10.108, 10.618, 1.136], [5.727, 9.351, 5.394], [6.535, 6.177, 7.137], [5.031, 2.996, 1.658], [3.755, 0.496, 2.866], [3.413, 4.957, 7.22], [7.288, 1.293, 5.035], [3.729, 7.885, 6.603], [1.816, 0.595, 0.355], [1.063, 6.827, 6.713], [10.532, 7.887, 0.031], [6.27, 6.653, 3.891], [9.634, 5.79, 6.116], [6.924, 3.214, 10.535], [0.458, 0.879, 7.051], [2.458, 3.267, 2.405], [2.813, 10.1, 5.708], [5.166, 3.394, 4.577], [2.36, 2.923, 5.286], [10.165, 2.159, 4.629]], "Sn": [[8.833, 6.694, 10.988], [1.401, 7.315, 10.443], [6.431, 6.959, 1.926], [10.94, 1.211, 0.279], [8.373, 2.953, 4.449], [7.808, 1.424, 10.049], [2.43, 10.209, 3.764]]}}, "structure_relaxed_by_dft": {"cubic_cell_side_angstrom": 11.044, "positions_angstrom": {"Hf": [[0.995, 2.637, 3.739], [1.941, 8.667, 7.259]], "In": [[5.446, 1.414, 3.991], [7.118, 4.425, 8.487], [6.28, 9.636, 10.159], [8.321, 0.389, 2.089], [8.125, 3.743, 1.242], [0.995, 4.177, 0.579], [4.832, 10.128, 7.07], [7.597, 9.961, 4.929], [3.389, 1.844, 0.999], [10.302, 8.9, 2.281], [2.444, 1.017, 6.565], [4.071, 4.373, 3.146], [10.6, 2.243, 8.215], [2.695, 10.144, 10.215], [5.02, 10.092, 1.85], [10.419, 0.099, 5.442], [7.281, 1.438, 7.063], [4.437, 3.182, 6.557], [1.813, 5.108, 5.748], [10.328, 5.606, 2.89], [2.231, 3.93, 8.792], [7.657, 7.836, 7.773], [4.533, 6.64, 8.124], [7.69, 5.848, 5.301], [9.963, 9.411, 9.442], [10.504, 5.748, 7.989], [2.733, 7.276, 2.287], [4.683, 7.609, 4.844], [10.25, 7.737, 5.743], [5.09, 4.385, 0.093]], "O": [[0.84, 5.507, 9.706], [8.372, 7.647, 1.706], [8.459, 4.746, 3.419], [8.659, 10.796, 6.621], [0.991, 9.118, 9.203], [3.125, 2.258, 8.039], [1.135, 0.609, 4.133], [0.13, 2.584, 1.822], [10.318, 7.422, 3.686], [3.182, 6.085, 4.173], [4.464, 10.932, 0.011], [7.646, 2.301, 2.686], [1.324, 6.127, 1.296], [0.572, 4.589, 4.098], [8.73, 5.617, 9.234], [6.725, 0.221, 8.743], [9.041, 2.007, 0.462], [4.57, 5.934, 1.703], [9.292, 10.289, 3.707], [9.89, 0.435, 9.595], [6.52, 10.742, 3.092], [2.764, 7.422, 8.917], [5.466, 5.431, 9.463], [2.649, 8.442, 0.453], [7.121, 5.559, 0.677], [1.328, 8.905, 2.839], [9.83, 5.064, 0.901], [7.705, 3.84, 6.052], [0.54, 3.997, 7.432], [3.957, 8.782, 3.215], [5.965, 2.86, 7.86], [7.223, 0.007, 0.342], [3.032, 3.719, 10.759], [9.79, 7.895, 7.971], [5.725, 8.637, 8.395], [8.048, 8.38, 9.907], [0.409, 9.362, 6.026], [8.128, 8.03, 5.677], [8.567, 2.54, 8.44], [5.721, 8.438, 0.827], [4.686, 1.001, 6.019], [0.463, 2.739, 10.06], [3.088, 10.301, 8.179], [10.101, 10.614, 1.152], [5.736, 9.329, 5.445], [6.511, 6.167, 7.108], [5.034, 2.977, 1.683], [3.749, 0.505, 2.868], [3.412, 4.956, 7.213], [7.3, 1.285, 5.018], [3.708, 7.842, 6.6], [1.8, 0.6, 0.349], [1.044, 6.824, 6.723], [10.527, 7.878, 0.006], [6.263, 6.639, 3.885], [9.619, 5.769, 6.091], [6.89, 3.205, 10.53], [0.46, 0.892, 7.044], [2.447, 3.274, 2.389], [2.843, 10.084, 5.721], [5.208, 3.427, 4.568], [2.397, 2.94, 5.265], [10.156, 2.149, 4.622]], "Sn": [[8.827, 6.689, 10.975], [1.405, 7.306, 10.426], [6.422, 6.948, 1.923], [10.915, 1.214, 0.278], [8.371, 2.958, 4.446], [7.768, 1.426, 10.036], [2.443, 10.202, 3.785]]}}, "run_times": ["melt and quench on the learned potential PET-MAD-S 1.6, 6 runs (97 to 102 atoms): 11,558 to 18,679 s each on 4 vCPUs (AMD EPYC).", "r²SCAN+rVV10 relaxation in VASP, 6 runs (97 to 102 atoms): 446 to 2,290 s each on 16 vCPUs (AMD EPYC, Intel Xeon).", "r²SCAN response to a field in VASP, 4 runs (97 to 102 atoms): 1,046 to 1,884 s each on 16 vCPUs (AMD EPYC, Intel Xeon).", "r²SCAN+rVV10 force constants in VASP, 4 runs (97 to 102 atoms): 810 to 1,371 s each on 16 vCPUs (AMD EPYC, Intel Xeon).", "r²SCAN+rVV10 elastic constants in VASP, 6 runs (97 to 102 atoms): 1,233 to 2,186 s each on 16 vCPUs (AMD EPYC, Intel Xeon).", "HSE06 levels in VASP, 4 runs (97 to 102 atoms): 186 to 389 s each on 16 vCPUs (AMD EPYC, Intel Xeon).", "r²SCAN optical spectrum in VASP, 4 runs (97 to 102 atoms): 1,228 to 1,908 s each on 16 vCPUs (AMD EPYC, Intel Xeon)."]}